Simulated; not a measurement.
{"formula": "RaSr2Bi2", "space_group": "P-3m1", "property": "effective masses", "method": {"name": "r²SCAN+rVV10 without spin–orbit coupling or phonons, as the bare bands' conductivity masses, averaged over each edge's carriers at 300 K", "program": "The DFT code and BoltzTraP2 26.3.1", "known_error": "Without spin–orbit coupling, masses in compounds of Tl, Pb, Bi, Po or At can be far off, and in our tests on two lead chalcogenides were about four times the measured ones or more."}, "notes": ["A carrier's mass is the harmonic mean over directions.", "The distance to the next band is the least at one k-point, among the states within 0.1 eV of the edge.", "Spin–orbit coupling on its heavy atoms can change the masses markedly.", "The remaining notes are on the crystal's structure and ground state.", "Nearly all the compounds of Ra from which the hull is built are copies of like elements' compounds, so a missing competing phase is likelier than usual.", "Without spin–orbit coupling, the gap in r²SCAN+rVV10 of a compound of Pb, Bi or Po can be far wider than the real one, as it is in PbTe and Bi₂Te₃.", "With spin–orbit coupling a gap in r²SCAN+rVV10 is usually too narrow, so it needn't be nearer the real one than the gap without."], "structure": {"cell": {"a": 5.526, "c": 8.632}, "sites": [["Ra", "1a", 0, 0, 0], ["Sr", "2d", "1/3", "2/3", 0.3557], ["Bi", "2d", "1/3", "2/3", 0.7584]], "relaxed_in": "r²SCAN+rVV10", "starting_structure": "a guess, made by putting other elements into another crystal's structure, with its cell estimated from like compounds, by learned potentials and a fit to DFT's volumes"}, "values": {"electron_mass_mₑ": 0.14, "electron_masses_by_direction_mₑ": {"in the ab plane": 0.15, "along c": 0.12}, "electron_density_of_states_mass_mₑ": 0.14, "effective_density_of_conduction_states_at_300_K_per_cm3": 1.3e+18, "conduction_bottom_at": "Γ", "distance_to_the_next_conduction_band_eV": 1.01, "hole_mass_mₑ": 1.1, "hole_masses_by_direction_mₑ": {"in the ab plane": 2.2, "along c": 0.53}, "hole_density_of_states_mass_mₑ": 2.6, "effective_density_of_valence_states_at_300_K_per_cm3": 1.1e+20, "valence_top_at": "Γ", "distance_to_the_next_valence_band_eV": 0.15}, "ground_state": {"method": "r²SCAN+rVV10", "program": "dft", "energy_above_hull_meV_per_atom": 0, "magnetic_order": "none"}, "run_times": {"this_property": ["r²SCAN+rVV10 single point with band energies, 3 runs (5 atoms, 48 k-points): from 13 s (bands at 1 k-point) to 23 s (bands at 59 k-points) on 4 vCPUs (Intel Xeon), summing to 53 s.", "r²SCAN+rVV10 single point with band energies, 4 runs (5 atoms, 48 k-points): from 7 s (bands at 200 k-points) to 12 s (bands at 320 k-points) on 16 vCPUs (AMD EPYC), summing to 39 s.", "BoltzTraP2, band interpolation and Boltzmann transport (5 atoms, 5 bands, 521 irreducible k-points): 20 s on 4 vCPUs (Intel Xeon).", "Together these used 15 vCPU-minutes."]}}